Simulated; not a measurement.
{"formula": "InTe2Se", "space_group": "P2_1/m", "property": "lattice thermal conductivity", "of": {"temperature_K": 300}, "method": {"name": "the phonons' Boltzmann equation with three-phonon, four-phonon and isotope scattering but none by electrons, and wave-like tunnelling between branches, on forces from r²SCAN+rVV10", "program": "The DFT code, phono3py 4.13 and FourPhonon 1.3, with our own scripts for the force constants", "known_error": "In our test on six metals, against the lattice's part in published calculations that have the electrons' scattering, three came within 15% and three were about 2 to 4 times too high, and four carbides and nitrides that we checked for their high values were 4 to 9 times too high."}, "notes": ["Te and Se are ordered here on sites with like surroundings, over which a real sample may mix them at random. The conductivity is the ordered model's. Scattering by disorder is left out, so the disordered alloy's may be several times lower, above all where it mixes unlike masses.", "The conductivity is a mean over directions, for the perfect lattice as it is at 0 K, whether or not that survives to this temperature.", "The force constants were fitted to the forces in 178 randomly displaced supercells, without the long-range forces of Born charges, which need a gap.", "Across weak bonds the value is the least sure: in three layered crystals, other random supercells moved it by 11 to 24%, and the ratio of the best direction to the worst by up to 37%.", "The strongest bonds set the cubic forces' share, which says little of a loosely held atom.", "The carriers' medians are weighted by the heat that each mode carries, and that of the free path needn't be the product of the other two. These medians follow whichever modes still carry the heat, so more scattering can raise them.", "The carriers' speed along a direction is only its part that way, and the figures that name no direction are of the mean.", "Branches are counted from the lowest at each wavevector.", "The phonons' mesh has 1,275 wavevectors, and a listed mode's share of the heat is that of all its equivalent wavevectors together. The modes nearest Γ also stand for the longer waves that the mesh misses, so their shares, and those of the lowest frequencies, depend on the mesh.", "Tunnelling between branches is in the conductivity, and is left out of the shares of the heat and of the medians.", "An element's sites are numbered in the order in which the structure lists them.", "The heat capacity and the diffusivity too are the vibrations' alone.", "The supercells' electrons are smeared by 0.2 eV, which weakens any anomaly that comes from the Fermi surface.", "Wavevectors q are in the reciprocal axes of the conventional cell.", "The values leave out spin–orbit coupling."], "caution": "Some of these results are doubtful; see the notes after them.", "values": {"conductivity_W_per_m_K": 1.6, "conductivity_by_axis_W_per_m_K": {"a": 2.2, "b": 2.1, "c": 0.46}, "isotopically_pure_conductivity_W_per_m_K": 1.6, "conductivity_in_100_nm_grains_W_per_m_K": 1.4, "conductivity_by_axis_within_one_100_nm_grain_W_per_m_K": {"a": 2.0, "b": 2.0, "c": 0.32}, "frequency_below_which_heat_is_carried_in_100_nm_grains_cm-1": {"50%": 57, "90%": 105}, "percent_of_heat_by_the_lowest_three_branches_in_100_nm_grains": 30, "lattice_thermal_diffusivity_mm2_per_s": 1.2, "isochoric_heat_capacity_MJ_per_m3_K": 1.36, "heat_carriers": {"median_free_path_nm": 6.3, "median_speed_km_per_s": 1.5, "median_lifetime_ps": 3.7, "percent_of_heat_capacity_that_carries_half_the_heat": 7.5}, "heat_carriers_along_the_best_direction": {"median_speed_km_per_s": 1.3, "median_lifetime_ps": 3.1, "percent_of_heat_capacity_that_carries_half_the_heat": 4.6}, "heat_carriers_along_the_worst_direction": {"median_speed_km_per_s": 0.86, "median_lifetime_ps": 17, "percent_of_heat_capacity_that_carries_half_the_heat": 0.11}, "frequency_below_which_heat_is_carried_cm-1": {"50%": 52, "90%": 103}, "percent_of_heat_by_frequency_cm-1": {"0 to 20": 18, "20 to 40": 18, "40 to 60": 20, "60 to 80": 16, "80 to 100": 14, "100 to 120": 9, "over 120": 4}, "percent_of_heat_by_branch": {"1": 14, "2": 11, "3": 11, "4": 7, "5": 6, "6": 4, "7 to 24": 46}, "modes_that_carry_the_most_heat": [{"branch": 1, "at": "q = (0, 0, 1/5)", "equivalent_wavevectors": 2, "frequency_cm-1": 4, "speed_km_per_s": 1.2, "lifetime_ps": 370, "percent_of_heat": 2.1}, {"branch": 3, "at": "q = (0, 0, 1/5)", "equivalent_wavevectors": 2, "frequency_cm-1": 17, "speed_km_per_s": 3.0, "lifetime_ps": 44, "percent_of_heat": 1.5}, {"branch": 3, "at": "q = (0, 1/17, 1/5)", "equivalent_wavevectors": 4, "frequency_cm-1": 19, "speed_km_per_s": 2.3, "lifetime_ps": 27, "percent_of_heat": 0.9}, {"branch": 1, "at": "q = (0, 1/17, 1/5)", "equivalent_wavevectors": 4, "frequency_cm-1": 9, "speed_km_per_s": 2.5, "lifetime_ps": 23, "percent_of_heat": 0.9}, {"branch": 1, "at": "q = (1/15, 1/17, 1/5)", "equivalent_wavevectors": 4, "frequency_cm-1": 8, "speed_km_per_s": 1.9, "lifetime_ps": 38, "percent_of_heat": 0.8}, {"branch": 2, "at": "q = (1/15, 1/17, 0)", "equivalent_wavevectors": 4, "frequency_cm-1": 10, "speed_km_per_s": 1.4, "lifetime_ps": 54, "percent_of_heat": 0.6}, {"branch": 2, "at": "q = (0, 0, 1/5)", "equivalent_wavevectors": 2, "frequency_cm-1": 5, "speed_km_per_s": 0.91, "lifetime_ps": 170, "percent_of_heat": 0.6}, {"branch": 1, "at": "q = (1/15, 1/17, 0)", "equivalent_wavevectors": 4, "frequency_cm-1": 7, "speed_km_per_s": 1.4, "lifetime_ps": 43, "percent_of_heat": 0.5}], "heat_capacity_weighted_anharmonic_linewidth_percent_of_frequency": 2.9, "cubic_forces_at_classical_thermal_displacements_percent_of_harmonic": 20, "four_phonon_percent_of_heat_carrying_phonons_scattering": 12, "tunnelling_percent_of_conductivity": 8}, "structure": {"cell": {"a": 4.406, "b": 4.289, "c": 12.587, "beta": 90.52}, "sites": [["In", "2e", 0.1025, 0.25, 0.117], ["Te", "2e", 0.2194, 0.25, 0.3411], ["Te", "2e", 0.2811, 0.25, 0.6391], ["Se", "2e", 0.2726, 0.25, 0.915]], "relaxed_in": "r²SCAN+rVV10", "starting_structure": "a calculated one from the Alexandria database"}, "ground_state": {"method": "r²SCAN+rVV10", "program": "dft", "energy_above_hull_meV_per_atom": 85, "magnetic_order": "none"}, "notes_on_the_results": {"notes": ["In r²SCAN+rVV10 the crystal has no gap, or one of under 0.1 eV. Heat that electrons carry, which is most of a good metal's, is left out, and so is their scattering of phonons. In our test, InAs, InSb and black phosphorus, whose calculated gaps are under 0.1 eV, came within 13% of their measured conductivities. Cu, TiC and θ-TaN came within 15% of the lattice's part in published calculations that have that scattering, but W was 4 times as high. Al was about 2 to 3.5 times as high as published even without it. TiN, HfN, TaC and NbC, which were checked for their high values, were 4 to 9 times as high as published lattice parts.", "The conductivity would be 15% higher without four-phonon scattering, and 5% lower in the relaxation-time approximation.", "Our own correction for the longest sound waves, which phono3py's mesh samples poorly, gives 5% of the conductivity.", "The grains' walls are taken to scatter every phonon. The conductivity in grains includes 0.13 W/(m K) of tunnelling, which was calculated again with the walls' scattering added to the modes' widths. The values by axis within one grain include tunnelling.", "Tunnelling isn't calculated again for the mean values without four-phonon scattering and with one isotope of each element, but is held at 0.13 W/(m K).", "By the fitted force constants, the lowest optical mode at Γ is 24 cm⁻¹, moving the atoms mostly along a, with 84% of its kinetic energy on Te (43% on Te2 and 42% on Te1) and 12% on In; and the lowest mode of the waves that double the cell, at q = (0, 0, 1/2), is 9 cm⁻¹, moving the atoms mostly along a, with 46% of its kinetic energy on Te (23% on Te1 and 22% on Te2), 32% on In and 22% on Se. Under 40 cm⁻¹ the fit can be off by tens of cm⁻¹, and can hide a weak instability. A mode can be low because its atoms are heavy, so these shares needn't show which atom is held most loosely.", "In its harmonic spectrum, by frozen waves, a mode at Γ or on the zone's boundary is too soft, beside the calculation's noise, to be sure of its frequency or that it's real."]}, "run_times": {"this_property": ["Drawing of randomly displaced supercells: 1 s on 4 vCPUs (AMD EPYC).", "r²SCAN+rVV10 single point, 182 runs: from 19 s (24 atoms, 24 k-points) to 1.8 min (40 atoms, 48 k-points) on 16 vCPUs, summing to 3.4 h.", "phono3py and FourPhonon, phonon Boltzmann transport with three-phonon scattering and randomly sampled four-phonon processes, after a fit of force constants to given forces (8 atoms, 1,275 three-phonon q-points): 3.8 min on 16 vCPUs (Intel Xeon).", "Together these used 55 vCPU-hours."]}}